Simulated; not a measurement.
{"formula": "C26H18Cl6FeN10S2", "space_group": "P-1", "property": "electric field gradients and quadrupole couplings", "method": {"name": "r²SCAN+rVV10", "program": "dft", "known_error": "In our tests on 74 crystals, 83 quadrupole couplings of various elements lay typically 10% from the measured ones, and within 25% four times in five, though small ones can be far off."}, "notes": ["The gradients are for atoms at rest. Vzz is the tensor's principal value of largest size. A coupling is the size of eQVzz/h, for the isotope's tabulated quadrupole moment Q (Stone, IAEA, INDC(NDS)-0833, 2021). A site's number counts its element's sites in the structure's order.", "Our tests had no ²H, and no ¹⁴N in a molecule. Where water or a CH₃, NH₃ or NH₄ group turns, a measured coupling is an average, and can be far smaller."], "caution": "Some of these results are doubtful; see the notes after them.", "structure": {"cell": {"a": 8.327, "b": 8.174, "c": 11.272, "alpha": 87.06, "beta": 83.21, "gamma": 75.42}, "sites": [["Fe", "1a", 0, 0, 0], ["C", "2i", 0.0945, 0.2549, 0.8112], ["C", "2i", 0.0857, 0.1555, 0.213], ["C", "2i", 0.1881, 0.1705, 0.2983], ["C", "2i", 0.2483, 0.4511, 0.0851], ["C", "2i", 0.2927, 0.7629, 0.5514], ["C", "2i", 0.3089, 0.5143, 0.1805], ["C", "2i", 0.2957, 0.9511, 0.1152], ["C", "2i", 0.3521, 0.3315, 0.0117], ["C", "2i", 0.3369, 0.8427, 0.0145], ["C", "2i", 0.3495, 0.0691, 0.2917], ["C", "2i", 0.4047, 0.9579, 0.1984], ["C", "2i", 0.4709, 0.4552, 0.2029], ["C", "2i", 0.481, 0.7284, 0.9655], ["N", "2i", 0.0609, 0.1673, 0.8913], ["N", "2i", 0.1361, 0.0475, 0.123], ["N", "2i", 0.2131, 0.8425, 0.947], ["N", "2i", 0.2653, 0.7365, 0.8587], ["N", "2i", 0.4281, 0.6662, 0.8696], ["H", "2i", -0.0403, 0.2334, 0.2156], ["H", "2i", 0.1186, 0.4989, 0.0702], ["H", "2i", 0.1401, 0.2613, 0.3685], ["H", "2i", 0.2271, 0.6101, 0.2373], ["H", "2i", 0.292, 0.6838, 0.6318], ["H", "2i", 0.3067, 0.283, 0.9383], ["H", "2i", 0.4313, 0.0757, 0.3581], ["H", "2i", 0.47, 0.1234, 0.809], ["H", "2i", 0.528, 0.4997, 0.2721], ["S", "2i", 0.1381, 0.3805, 0.7022], ["Cl", "2i", 0.1512, 0.7141, 0.4614], ["Cl", "2i", 0.2306, 0.9761, 0.5951], ["Cl", "2i", 0.4991, 0.7169, 0.4759]], "relaxed_in": "r²SCAN+rVV10", "starting_structure": "a measured one from the Crystallography Open Database"}, "values": {"sites": {"Fe": {"Vzz_1e21_V_per_m2": -2.96, "asymmetry": 0.22}, "C1": {"Vzz_1e21_V_per_m2": -2.77, "asymmetry": 0.02}, "C2": {"Vzz_1e21_V_per_m2": 3.21, "asymmetry": 0.98}, "C3": {"Vzz_1e21_V_per_m2": 3.05, "asymmetry": 0.06}, "C4": {"Vzz_1e21_V_per_m2": 3.36, "asymmetry": 0.15}, "C5": {"Vzz_1e21_V_per_m2": -3.87, "asymmetry": 0.06}, "C6": {"Vzz_1e21_V_per_m2": 2.94, "asymmetry": 0.22}, "C7": {"Vzz_1e21_V_per_m2": -2.06, "asymmetry": 0.85}, "C8": {"Vzz_1e21_V_per_m2": 2.58, "asymmetry": 0.56}, "C9": {"Vzz_1e21_V_per_m2": -1.24, "asymmetry": 0.64}, "C10": {"Vzz_1e21_V_per_m2": 3.87, "asymmetry": 0.05}, "C11": {"Vzz_1e21_V_per_m2": 2.6, "asymmetry": 0.27}, "C12": {"Vzz_1e21_V_per_m2": -3.07, "asymmetry": 0.15}, "C13": {"Vzz_1e21_V_per_m2": -2.52, "asymmetry": 0.36}, "N1": {"Vzz_1e21_V_per_m2": -2.13, "asymmetry": 0.15, "isotope": "14N", "quadrupole_coupling_size_MHz": 1.05, "highest_NQR_line_MHz": 0.828}, "N2": {"Vzz_1e21_V_per_m2": -5.31, "asymmetry": 0.07, "isotope": "14N", "quadrupole_coupling_size_MHz": 2.62, "highest_NQR_line_MHz": 2.02}, "N3": {"Vzz_1e21_V_per_m2": -6.55, "asymmetry": 0.48, "isotope": "14N", "quadrupole_coupling_size_MHz": 3.24, "highest_NQR_line_MHz": 2.82}, "N4": {"Vzz_1e21_V_per_m2": 9.23, "asymmetry": 0.43, "isotope": "14N", "quadrupole_coupling_size_MHz": 4.56, "highest_NQR_line_MHz": 3.91}, "N5": {"Vzz_1e21_V_per_m2": -3.84, "asymmetry": 0.96, "isotope": "14N", "quadrupole_coupling_size_MHz": 1.9, "highest_NQR_line_MHz": 1.88}, "H1": {"Vzz_1e21_V_per_m2": 2.71, "asymmetry": 0.09, "isotope": "2H", "quadrupole_coupling_size_MHz": 0.188, "highest_NQR_line_MHz": 0.145}, "H2": {"Vzz_1e21_V_per_m2": 2.87, "asymmetry": 0.06, "isotope": "2H", "quadrupole_coupling_size_MHz": 0.199, "highest_NQR_line_MHz": 0.152}, "H3": {"Vzz_1e21_V_per_m2": 2.86, "asymmetry": 0.06, "isotope": "2H", "quadrupole_coupling_size_MHz": 0.198, "highest_NQR_line_MHz": 0.151}, "H4": {"Vzz_1e21_V_per_m2": 2.87, "asymmetry": 0.06, "isotope": "2H", "quadrupole_coupling_size_MHz": 0.198, "highest_NQR_line_MHz": 0.152}, "H5": {"Vzz_1e21_V_per_m2": 2.67, "asymmetry": 0.02, "isotope": "2H", "quadrupole_coupling_size_MHz": 0.185, "highest_NQR_line_MHz": 0.139}, "H6": {"Vzz_1e21_V_per_m2": 2.88, "asymmetry": 0.08, "isotope": "2H", "quadrupole_coupling_size_MHz": 0.199, "highest_NQR_line_MHz": 0.153}, "H7": {"Vzz_1e21_V_per_m2": 2.85, "asymmetry": 0.03, "isotope": "2H", "quadrupole_coupling_size_MHz": 0.197, "highest_NQR_line_MHz": 0.149}, "H8": {"Vzz_1e21_V_per_m2": 2.88, "asymmetry": 0.07, "isotope": "2H", "quadrupole_coupling_size_MHz": 0.199, "highest_NQR_line_MHz": 0.153}, "H9": {"Vzz_1e21_V_per_m2": 2.82, "asymmetry": 0.1, "isotope": "2H", "quadrupole_coupling_size_MHz": 0.195, "highest_NQR_line_MHz": 0.151}, "S": {"Vzz_1e21_V_per_m2": 21.5, "asymmetry": 0.03, "isotope": "33S", "quadrupole_coupling_size_MHz": 36.0, "highest_NQR_line_MHz": 18.0}, "Cl1": {"Vzz_1e21_V_per_m2": 38.5, "asymmetry": 0.02, "Vzz_axis": "towards a neighbouring C", "isotope": "35Cl", "quadrupole_coupling_size_MHz": 76.1, "highest_NQR_line_MHz": 38.0}, "Cl2": {"Vzz_1e21_V_per_m2": 38.9, "asymmetry": 0.03, "Vzz_axis": "towards a neighbouring C", "isotope": "35Cl", "quadrupole_coupling_size_MHz": 76.8, "highest_NQR_line_MHz": 38.4}, "Cl3": {"Vzz_1e21_V_per_m2": 38.1, "asymmetry": 0.04, "Vzz_axis": "towards a neighbouring C", "isotope": "35Cl", "quadrupole_coupling_size_MHz": 75.3, "highest_NQR_line_MHz": 37.7}}}, "ground_state": {"method": "r²SCAN+rVV10", "program": "dft", "energy_above_hull_meV_per_atom": 353, "magnetic_order": "none"}, "notes_on_the_results": {"notes": ["By Löwdin's projections, Cl1's p orbital along the axis of Vzz holds 1.23 electrons, and the two across it 1.94 each on average; Cl2's p orbital along the axis of Vzz holds 1.22 electrons, and the two across it 1.94 each on average; Cl3's p orbital along the axis of Vzz holds 1.24 electrons, and the two across it 1.94 each on average. These counts move charge from anions to cations, so they compare only between sites with like neighbours, and to about 0.03 electron. In our tests such counts followed large changes of a gradient, but not always those of about 10%.", "Where the asymmetry is near 1, Vzz's sign and axis say little.", "The remaining notes are on the crystal's structure and ground state.", "The crystal's relaxation moved far from the starting structure.", "Its volume ends 10% smaller than in the measured structure from which it began. The calculation leaves out thermal and zero-point expansion.", "An atom of Fe has a shortest bond of 1.91 Å, against 2.11 in the starting structure. So it may have ended in a lower spin state than the real crystal's, and then the structure, moments and gap aren't the real one's.", "In our tests on crystals of molecules, so narrow a gap in r²SCAN+rVV10 was typically 40 to 50% narrower than HSE06's."]}, "run_times": {"this_property": ["r²SCAN+rVV10 single point with electric field gradients (63 atoms, 60 k-points): 28 s on 16 vCPUs (AMD EPYC).", "r²SCAN+rVV10 single point (63 atoms, 60 k-points): 2.0 min on 16 vCPUs (Intel Xeon).", "Together these used 39 vCPU-minutes."]}}